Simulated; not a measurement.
{"formula": "ReTeSeCl4", "space_group": "I-4", "property": "electric field gradients and quadrupole couplings", "method": {"name": "r²SCAN+rVV10", "program": "dft", "known_error": "In our tests on 74 crystals, 83 quadrupole couplings of various elements lay typically 10% from the measured ones, and within 25% four times in five, though small ones can be far off."}, "notes": ["The gradients are for atoms at rest. Vzz is the tensor's principal value of largest size. A coupling is the size of eQVzz/h, for the isotope's tabulated quadrupole moment Q (Stone, IAEA, INDC(NDS)-0833, 2021). A site's number counts its element's sites in the structure's order. The gradients are calculated with harder PAW data than usual, which can change the gradients at elements other than Re by about a tenth.", "Spin–orbit coupling is left out, which can move the gradients at and beside Re and Te. In our tests it moved some heavy elements' by next to nothing, and Bi's in Bi₂Se₃ by over half.", "The remaining notes are on the crystal's structure and ground state.", "In a crystal of molecules, the gap in r²SCAN+rVV10 was typically 35 to 45% narrower than by G₀W₀ in our tests.", "With spin–orbit coupling a gap in r²SCAN+rVV10 is usually too narrow, so it needn't be nearer the real one than the gap without."], "caution": "The crystal's structure or ground state is in some doubt; see the notes after the results.", "structure": {"cell": {"a": 10.791, "c": 13.295}, "sites": [["Re", "8g", 0.0304, 0.1222, 0.075], ["Te", "8g", 0.2005, 0.2954, 0.1327], ["Se", "8g", 0.0451, 0.1799, 0.899], ["Cl", "8g", 0.0569, 0.6669, 0.0926], ["Cl", "8g", 0.0534, 0.1459, 0.2591], ["Cl", "8g", 0.1138, 0.7807, 0.5149], ["Cl", "8g", 0.1172, 0.3177, 0.674]], "relaxed_in": "r²SCAN+rVV10", "starting_structure": "a calculated one from the Materials Project"}, "values": {"sites": {"Re": {"Vzz_1e21_V_per_m2": -8.06, "asymmetry": 0.24, "Vzz_axis": "at 83° to its shortest bond (to Se)", "isotope": "187Re", "quadrupole_coupling_size_MHz": 378, "highest_NQR_line_MHz": 112}, "Te": {"Vzz_1e21_V_per_m2": -95.8, "asymmetry": 0.14}, "Se": {"Vzz_1e21_V_per_m2": -9.21, "asymmetry": 0.32}, "Cl1": {"Vzz_1e21_V_per_m2": 17.3, "asymmetry": 0.68, "isotope": "35Cl", "quadrupole_coupling_size_MHz": 34.1, "highest_NQR_line_MHz": 18.3}, "Cl2": {"Vzz_1e21_V_per_m2": 16.9, "asymmetry": 0.67, "isotope": "35Cl", "quadrupole_coupling_size_MHz": 33.4, "highest_NQR_line_MHz": 17.9}, "Cl3": {"Vzz_1e21_V_per_m2": 26.1, "asymmetry": 0.12, "isotope": "35Cl", "quadrupole_coupling_size_MHz": 51.5, "highest_NQR_line_MHz": 25.8}, "Cl4": {"Vzz_1e21_V_per_m2": 26.0, "asymmetry": 0.06, "isotope": "35Cl", "quadrupole_coupling_size_MHz": 51.5, "highest_NQR_line_MHz": 25.7}}}, "ground_state": {"method": "r²SCAN+rVV10", "program": "dft", "energy_above_hull_meV_per_atom": 0, "magnetic_order": "none"}, "notes_on_the_results": {"notes": ["By Löwdin's projections, Re's d orbitals hold 5.87 electrons, and dxy + dx²−y² − (dxz + dyz)/2 − dz² is −0.10, with z along the axis of Vzz. These counts move charge from anions to cations, so they compare only between sites with like neighbours, and to about 0.03 electron. A positive imbalance makes Vzz more positive, but uneven p orbitals, which aren't counted, often outweigh it.", "The remaining notes are on the crystal's structure and ground state.", "The ground state's band edges weren't searched for again with spin–orbit coupling, so its gap with that may be too wide."]}, "run_times": {"this_property": ["r²SCAN+rVV10 single point with electric field gradients (28 atoms, 4×4×4 k-mesh, 800 eV cutoff): 2.0 min on 16 vCPUs (Intel Xeon).", "r²SCAN+rVV10 single point (28 atoms, 4×4×4 k-mesh): 1.9 min on 16 vCPUs (Intel Xeon).", "Together these used 64 vCPU-minutes."]}}